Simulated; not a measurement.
{"formula": "Sc2Rh3Ir3B4", "space_group": "P2/m", "property": "Mössbauer parameters", "of": {"nucleus": "193Ir"}, "method": {"name": "r²SCAN", "program": "dft", "known_error": "These runs use the DFT code's usual PAW data, as the ground state did."}, "notes": ["The hyperfine field rests on the calculated magnetic order, leaves out its orbital and dipolar parts, which can be as large, and isn't given as a value. It has hardly been tested at this nucleus, and may be several times off.", "Spin–orbit coupling is left out, which can move the gradients at and beside Ir. In our tests it moved some heavy elements' by next to nothing, and Bi's in Bi₂Se₃ by over half.", "The gradients are those of the magnetic state, whose order, uneven filling of the orbitals or slight distortion can give a site a gradient or an asymmetry that the structure's symmetry forbids.", "Where the asymmetry is near 1, the signs and Vzz's axis say little.", "The remaining notes are on the crystal's structure and ground state.", "r²SCAN can give a metal moments that are too large, or that the real one lacks, and can choose the wrong order."], "caution": "The crystal's structure or ground state is in some doubt; see the notes after the results.", "structure": {"cell": {"a": 5.479, "b": 2.913, "c": 9.543, "beta": 90.17}, "sites": [["Sc", "2m", 0.2513, 0, 0.2519], ["Rh", "1b", 0, 0.5, 0], ["Rh", "1e", 0.5, 0.5, 0], ["Rh", "1f", 0, 0.5, 0.5], ["Ir", "1h", 0.5, 0.5, 0.5], ["Ir", "2n", 0.2473, 0.5, 0.7508], ["B", "2m", 0.2482, 0, 0.5839], ["B", "2m", 0.2498, 0, 0.918]], "relaxed_in": "r²SCAN", "starting_structure": "a calculated one, made by putting other elements into a structure from the Materials Project or the Crystallography Open Database and relaxing it with the learned potential PET-OMat"}, "values": {"sites": {"Ir1": {"isomer_shift_mm_per_s": -0.05, "quadrupole_splitting_mm_per_s": 1.62, "Vzz_1e21_V_per_m2": 9.44, "asymmetry": 0.85, "Vzz_axis": "along b", "contact_hyperfine_field_T": null}, "Ir2": {"isomer_shift_mm_per_s": -0.02, "quadrupole_splitting_mm_per_s": -1.64, "Vzz_1e21_V_per_m2": -9.46, "asymmetry": 0.89, "Vzz_axis": "along c", "contact_hyperfine_field_T": null}}, "mean_isomer_shift_mm_per_s": -0.03}, "ground_state": {"method": "r²SCAN", "program": "dft", "energy_above_hull_meV_per_atom": 51, "magnetic_order": "antiferromagnetic", "kind_of_order_is_decided_in_this_method": false}, "notes_on_the_results": {"notes": ["The parameters are for atoms at rest. Velocities are for the γ ray of 73 keV. The splitting has the sign of eQVzz, for the ground level's tabulated quadrupole moment Q of +751 mb (Stone, IAEA, INDC(NDS)-0833, 2021). A site's number counts its element's sites in the structure's order.", "At Ir1 the calculation gives a contact hyperfine field of zero.", "At Ir2 the calculation gives a contact hyperfine field of size 1.1 T.", "By Löwdin's projections in the DFT code, Ir1's d orbitals hold 7.87 electrons, and dxy + dx²−y² − (dxz + dyz)/2 − dz² is +0.16, with z along the axis of Vzz; Ir2's d orbitals hold 7.87 electrons, and dxy + dx²−y² − (dxz + dyz)/2 − dz² is +0.26, with z along the axis of Vzz. These counts move charge from anions to cations, so they compare only between sites with like neighbours, and to about 0.03 electron. A positive imbalance makes Vzz more positive, but uneven p orbitals, which aren't counted, often outweigh it.", "The isomer shift is against Ir metal, from the density at the nucleus by a straight line that is fitted to the measured shifts of 7 sites. So few sites make the known error itself unsure, and five of them are complex ions, which we calculated in salts of our own choice.", "The remaining notes are on the crystal's structure and ground state.", "The magnetic order is undecided, since the lowest states are too close to rank with confidence."]}, "run_times": {"this_property": ["r²SCAN single point with electric field gradients (12 atoms, 1,224 k-points, spin-polarised): 2.2 min on 16 vCPUs (Intel Xeon).", "r²SCAN single point with electric field gradients on a coarser k-mesh as a check (12 atoms, 560 k-points, spin-polarised): 1.7 min on 16 vCPUs (Intel Xeon).", "r²SCAN single point (12 atoms, 576 k-points, spin-polarised): 77 s on 16 vCPUs (AMD EPYC).", "Together these used 83 vCPU-minutes."]}}